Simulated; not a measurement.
{"formula": "RbGe3NbO9", "space_group": "P-6c2", "property": "Raman spectrum", "method": {"name": "harmonic modes at Γ, from force constants, Born charges and Raman tensors by perturbation theory in r²SCAN, with Placzek's formula for a powder's areas at 532 nm and 300 K, off resonance", "program": "The DFT code, with our own scripts for the modes, their symmetries and their areas", "known_error": "In our tests on 40 insulators, half of 110 measured Raman lines were met within 1.4%, and nine in ten within 7%; the line of largest area was the one that is measured strongest in 8 of 10 crystals (whose spectra we took from memory), and no efficiency was set against a measured one."}, "notes": ["Strongest means of largest area. Widths aren't calculated, and a narrow line may stand taller.", "Only a few kinds of bond are examined in naming a mode's motion, so it may also stretch others.", "Polar modes are given at their transverse frequencies, with only the Raman area that is scattered within about 15 cm⁻¹ of those. Their longitudinal and oblique waves scatter at other frequencies, and are left out of the lines, the total and the shares.", "Stability away from Γ wasn't calculated.", "The remaining notes are on the crystal's structure and ground state.", "In a wide-gap oxide of Ti, V, Nb, Ta, Mo or W, the gap in r²SCAN is typically 0 to 15% below the measured edge of absorption, by our tests."], "caution": "Some of these results are doubtful; see the notes after them.", "structure": {"cell": {"a": 7.072, "c": 10.218}, "sites": [["Rb", "2a", 0, 0, 0], ["Ge", "6k", 0.4539, 0.0442, 0.25], ["Nb", "2c", "1/3", "2/3", 0], ["O", "6k", 0.4031, 0.2641, 0.25], ["O", "12l", 0.1059, 0.4359, 0.1105]], "relaxed_in": "r²SCAN", "starting_structure": "a measured one from the Crystallography Open Database"}, "values": {"lines_allowed_by_symmetry": 34, "strongest_line_cm-1": 453, "strongest_line_percent_of_area": 28, "strongest_line_efficiency_1e-9_per_cm_per_sr": 110, "total_efficiency_1e-9_per_cm_per_sr": 400, "lines": [{"frequency_cm-1": 66, "symmetry": "E″", "area_percent_of_strongest": "<1", "kinetic_energy_and_motion": "Rb 57%, O 30%"}, {"frequency_cm-1": 70, "symmetry": "E″", "area_percent_of_strongest": 8, "kinetic_energy_and_motion": "O 47%, Rb 36%"}, {"frequency_cm-1": 82, "symmetry": "E′", "area_percent_of_strongest": 3, "kinetic_energy_and_motion": "Rb 84%"}, {"frequency_cm-1": 113, "symmetry": "E′", "area_percent_of_strongest": 1, "kinetic_energy_and_motion": "Ge 66%, O 34%; shifts Ge₃O₉ groups"}, {"frequency_cm-1": 115, "symmetry": "E″", "area_percent_of_strongest": 5, "kinetic_energy_and_motion": "Ge 51%, O 36%; turns Ge₃O₉ groups"}, {"frequency_cm-1": 124, "symmetry": "E″", "area_percent_of_strongest": "<1", "kinetic_energy_and_motion": "O 57%, Nb 38%"}, {"frequency_cm-1": 152, "symmetry": "A1′", "area_percent_of_strongest": 32, "kinetic_energy_and_motion": "Ge 80%, O 20%; turns Ge₃O₉ groups"}, {"frequency_cm-1": 163, "symmetry": "E″", "area_percent_of_strongest": 3, "kinetic_energy_and_motion": "O 78%; bends Ge₃O₉ groups"}, {"frequency_cm-1": 167, "symmetry": "E′", "area_percent_of_strongest": "<1", "kinetic_energy_and_motion": "Ge 41%, O 35%, Nb 23%; bends Ge₃O₉ groups"}, {"frequency_cm-1": 177, "symmetry": "E″", "area_percent_of_strongest": 11, "kinetic_energy_and_motion": "O 95%; bends Ge₃O₉ groups"}, {"frequency_cm-1": 199, "symmetry": "E′", "area_percent_of_strongest": 4, "kinetic_energy_and_motion": "Ge 50%, O 49%; bends Ge₃O₉ groups"}, {"frequency_cm-1": 223, "symmetry": "E′", "area_percent_of_strongest": 8, "kinetic_energy_and_motion": "Ge 47%, O 42%; bends Ge₃O₉ groups"}, {"frequency_cm-1": 256, "symmetry": "A1′", "area_percent_of_strongest": 12, "kinetic_energy_and_motion": "O 65%, Ge 35%; bends Ge₃O₉ groups"}, {"frequency_cm-1": 263, "symmetry": "E″", "area_percent_of_strongest": 12, "kinetic_energy_and_motion": "O 67%, Ge 28%; bends Ge₃O₉ groups"}, {"frequency_cm-1": 266, "symmetry": "E′", "area_percent_of_strongest": "<1", "kinetic_energy_and_motion": "O 82%, Ge 16%; bends Ge₃O₉ groups"}, {"frequency_cm-1": 331, "symmetry": "E″", "area_percent_of_strongest": "<1", "kinetic_energy_and_motion": "O 89%; bends Ge₃O₉ groups"}, {"frequency_cm-1": 331, "symmetry": "E′", "area_percent_of_strongest": "<1", "kinetic_energy_and_motion": "O 75%, Nb 22%; bends Ge₃O₉ groups"}, {"frequency_cm-1": 382, "symmetry": "E′", "area_percent_of_strongest": 1, "kinetic_energy_and_motion": "O 88%; bends Ge₃O₉ groups"}, {"frequency_cm-1": 391, "symmetry": "A1′", "area_percent_of_strongest": 2, "kinetic_energy_and_motion": "Ge 54%, O 46%; bends Ge₃O₉ groups"}, {"frequency_cm-1": 411, "symmetry": "E″", "area_percent_of_strongest": 2, "kinetic_energy_and_motion": "O 74%, Ge 26%; bends Ge₃O₉ groups"}, {"frequency_cm-1": 421, "symmetry": "E′", "area_percent_of_strongest": "<1", "kinetic_energy_and_motion": "O 73%, Nb 19%; bends Ge₃O₉ groups"}, {"frequency_cm-1": 446, "symmetry": "E″", "area_percent_of_strongest": "<1", "kinetic_energy_and_motion": "O 52%, Nb 25%, Ge 23%; bends Ge₃O₉ groups"}, {"frequency_cm-1": 453, "symmetry": "A1′", "area_percent_of_strongest": 100, "kinetic_energy_and_motion": "O 92%; bends Ge₃O₉ groups"}, {"frequency_cm-1": 510, "symmetry": "A1′", "area_percent_of_strongest": 61, "kinetic_energy_and_motion": "O 91%; stretches Ge–O symmetrically"}, {"frequency_cm-1": 540, "symmetry": "E′", "area_percent_of_strongest": "<1", "kinetic_energy_and_motion": "O 59%, Ge 41%; stretches Ge–O"}, {"frequency_cm-1": 545, "symmetry": "E′", "area_percent_of_strongest": 3, "kinetic_energy_and_motion": "O 58%, Ge 40%; stretches Ge–O"}, {"frequency_cm-1": 757, "symmetry": "E″", "area_percent_of_strongest": "<1", "kinetic_energy_and_motion": "O 87%; stretches Ge–O antisymmetrically"}, {"frequency_cm-1": 771, "symmetry": "E′", "area_percent_of_strongest": 3, "kinetic_energy_and_motion": "O 89%; stretches Ge–O"}, {"frequency_cm-1": 777, "symmetry": "E″", "area_percent_of_strongest": 79, "kinetic_energy_and_motion": "O 89%; stretches Ge–O antisymmetrically"}, {"frequency_cm-1": 787, "symmetry": "E′", "area_percent_of_strongest": 2, "kinetic_energy_and_motion": "O 89%; stretches Ge–O"}, {"frequency_cm-1": 828, "symmetry": "A1′", "area_percent_of_strongest": "<1", "kinetic_energy_and_motion": "O 90%; stretches Ge–O antisymmetrically"}, {"frequency_cm-1": 912, "symmetry": "E′", "area_percent_of_strongest": "<1", "kinetic_energy_and_motion": "O 97%; stretches Ge–O"}, {"frequency_cm-1": 914, "symmetry": "E′", "area_percent_of_strongest": "<1", "kinetic_energy_and_motion": "O 96%; stretches Ge–O"}, {"frequency_cm-1": 960, "symmetry": "A1′", "area_percent_of_strongest": 1, "kinetic_energy_and_motion": "O 95%; stretches Ge–O symmetrically"}], "optical_modes_by_where_symmetry_allows_them": {"Raman": "7A1′ + 12E″", "infrared": "6A2″", "Raman and infrared": "15E′", "neither Raman nor infrared": "5A1″ + 9A2′"}, "mean_electronic_permittivity": 3.14}, "ground_state": {"method": "r²SCAN", "program": "dft", "energy_above_hull_meV_per_atom": 10, "magnetic_order": "none"}, "notes_on_the_results": {"notes": ["The line at 777 cm⁻¹ is 79% as strong as the strongest, so the calculation's error could make them change places.", "In the vibration at 453 cm⁻¹, with the largest move of an atom taken as 0.1 Å, the first-order changes of length include −0.01 to +0.03 Å for Ge–O (1.73 to 1.76 Å long, and changing most at 1.73), +0.04 Å for Nb–O (1.98 Å long) and −0.09 to −0.01 Å for Rb–O (3.01 to 3.58 Å long, and changing most at 3.01).", "For the three strongest lines, the sites with at least 15% of the kinetic energy are: O2 (89%) in the A1′ line at 453 cm⁻¹; O2 (89%) in the E″ line at 777 cm⁻¹; O1 (90%) in the A1′ line at 510 cm⁻¹. An element's sites are numbered in the structure's order."]}, "run_times": {"this_property": ["r²SCAN DFPT Γ-point phonons, permittivity and Born charges with their ground state (28 atoms, 48 k-points, further k-points of its own for the field's response): 1.8 min on 16 vCPUs (AMD EPYC).", "r²SCAN DFPT Raman tensors and χ⁽²⁾ with their ground state (28 atoms, 18 k-points, further k-points of its own for the field's response): 1.9 min on 16 vCPUs (AMD EPYC).", "Together these used 59 vCPU-minutes."]}}